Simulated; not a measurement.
{"formula": "Sb(SeO3)2", "space_group": "R3", "property": "plasma frequency and Fermi velocity", "method": {"name": "r²SCAN+rVV10", "program": "The DFT code and BoltzTraP2 26.3.1", "known_error": "In our tests on 28 metals, its plasma frequencies missed the measured ones by 13% in the median and were mostly too high, most of all in the magnets Fe and FeSn, at 1.7 and 2.6 times the measured."}, "notes": ["BoltzTraP2 interpolated the bands from 892 irreducible k-points. The sums over the Fermi surface are at 300 K, without spin–orbit coupling. The plasma frequency is Drude's, unscreened. All electrons are taken to have one mean free path λ, which isn't calculated. Correlations that make electrons heavier are left out."], "structure": {"cell": {"a": 4.98, "c": 18.724}, "sites": [["Sb", "3a", 0, 0, 0], ["Se", "3a", 0, 0, 0.2253], ["Se", "3a", 0, 0, 0.4419], ["O", "9b", 0.028, 0.6807, 0.9302], ["O", "9b", 0.0287, 0.3475, 0.0701]], "relaxed_in": "r²SCAN+rVV10", "starting_structure": "a calculated one from the Alexandria database"}, "values": {"plasma_frequency_eV": 1.86, "rms_fermi_velocity_1e5_m_per_s": 2.87, "resistivity_times_mean_free_path_1e-16_ohm_m2": 42.0, "lowest_plasma_frequency_eV": 0.75, "highest_plasma_frequency_eV": 2.22, "resistivity_times_mean_free_path_along_best_axis_1e-16_ohm_m2": 30.0, "resistivity_times_mean_free_path_along_worst_axis_1e-16_ohm_m2": 210}, "ground_state": {"method": "r²SCAN+rVV10", "program": "dft", "energy_above_hull_meV_per_atom": 127, "magnetic_order": "none"}, "notes_on_the_results": {"notes": ["The plasma frequency is 2.22 eV in the ab plane and 0.75 along c, with a root mean square of 1.86. On their own k-mesh, these sums have 0.24 states per eV and atom at the Fermi level.", "The resistivity times λ is 30.0 × 10⁻¹⁶ Ω m² in the ab plane and 210 along c, with a harmonic mean of 42.0."]}, "run_times": {"this_property": ["r²SCAN+rVV10 single point with band energies, 5 runs (9 atoms, 320 k-points): from 8 s (bands at 114 k-points) to 20 s (bands at 892 k-points) on 16 vCPUs (AMD EPYC), summing to 67 s.", "BoltzTraP2, band interpolation and Boltzmann transport, 3 runs (9 atoms, 1 band): from 2 s (114 irreducible k-points) to 4 s (892 irreducible k-points) on 4 vCPUs (AMD EPYC), summing to 8 s.", "Together these used 18 vCPU-minutes."]}}